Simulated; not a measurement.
{"material": "amorphous SiO₂/largely crystalline HfO₂ with an oxide layer of 75% Sc and 25% Be", "family": "dipole layers between amorphous silica and largely crystalline hafnia", "design": {"dopant": "Be", "codopant": "Sc", "share": 75}, "added_cations_1e14_per_cm2": {"Be": 1.81, "Sc": 5.44}, "method": "Learned potentials made this structure. NEP89 quenched the two films, and PET-MAD relaxed them, and then, with every mass set to 25 u, melted the middle of the stack at 5000 K, held it at 3200 K for 4.5 ps, cooled it to 1400 K in 9 ps and then to 100 K, and relaxed it. r²SCAN at 500 eV (PAW, Γ point, dipole correction) then relaxed it for up to 12 steps, towards 0.12 eV/Å. Atoms tagged 0 stayed where the potentials put them, and those tagged 2 moved as one body. The undoped stacks' and crystalline oxides' values were calculated beforehand in the DFT code, with the same PAW files. A threshold shift is the vacuum step of a blank, which is the same stack with a layer of HfO₂, less this stack's.", "check_against_measurements": "This method missed its check: for six elements, differences between mean shifts were 0.32 V off, where 0.25 was allowed and predicting no change gives 0.44. That supports a large change's direction, and not its size. The other quantities are unchecked. No measured shift was compared for Be. Measured with Sc alone, in other stacks: −0.05 V for a whole film of its oxide, with fixed charge taken out (Adachi et al., ECS Transactions 11(4), 157, 2007).", "limits": "There is no silicon channel, gate metal or fixed charge, and the layer was put at the interface by hand. The potentials have no explicit long-range electrostatics. PET-MAD's energies favour large dipoles more than r²SCAN's do, so it probably exaggerates differences between layers. The slab's free faces can set its gap. The melt's height is fixed by an assumed volume for each oxide, which the added thickness mostly repeats.", "note": "This is one small glass. Its step scatters from glass to glass by 0.6 to 1.2 V, depending on the layer, so only the mean of many is a prediction. A state's shares are as the DFT code divides it among the atoms, and another division would give other shares.", "zero_of_the_shifts": "The blank only adds HfO₂ to HfO₂, which should shift nothing, yet its vacuum step lies 0.26 ± 0.05 V from that of the stack with no layer, for an unknown cause. So the zero of these shifts is unsure by about that much, and those from the blank were mostly more negative than the measured ones. This layer's mean shift is negative from the blank and positive from the stack with no layer, so the calculation doesn't show which way it moves a threshold.", "threshold_shift_of_all_cells_V": {"mean": -0.103, "standard_error": 0.061, "cells": 128, "mean_from_the_stack_with_no_layer": 0.162}, "r2SCAN": {"vacuum_step_hafnia_less_silica_eV": -1.519, "slab_gap_eV": 4.277, "highest_filled_state_shares": {"Si": 0.0, "O": 0.95, "Hf": 0.02, "Sc": 0.03, "Be": 0.0}, "lowest_empty_state_shares": {"Si": 0.0, "O": 0.4, "Hf": 0.59, "Sc": 0.01, "Be": 0.0}, "threshold_shift_V": 0.898, "largest_force_left_eV_per_angstrom": 0.069, "dopants": {"Be": {"effective_coordination_number": 2.98, "oxygen_bond_angstrom": 1.527, "share_of_its_oxygens_on_Si": 0.83, "share_of_its_oxygens_on_Hf": 0.17}, "Sc": {"effective_coordination_number": 4.64, "oxygen_bond_angstrom": 2.065, "share_of_its_oxygens_on_Si": 0.58, "share_of_its_oxygens_on_Hf": 0.46}}, "Si_O_Si_bridges": 40, "oxygens_on_one_Si": 16, "O_O_bonds": 0}, "structure_from_the_learned_potentials": {"cell_angstrom": [10.5, 10.5, 29.0], "elements": "Si O O Si Si O O O O Si O O O Si O Si O Si O O O O Si O Si Si Si Si O O Si O O O Si Si Si Si O O O O Si O O O Si O O O O O O O O Si O O O O O O O O O Si O Si O Si O Si O O O Hf O O Hf O Hf Hf Hf O O Hf Hf O Hf O O O Hf O Hf O O O O O Hf Hf O O Hf O Hf O O O O O O Hf Hf O O Hf O O O O O Hf O Hf O O O Hf O Hf O O O Hf Hf O O Hf O O O O O Sc Sc O O O O O O Sc O O Sc Sc Be O Be O Sc", "tags": "0111101011101010110111000111001100110100100001010011111111011110001000012122112121212112222112111121222122111121111221221211222222122112121121211111111111111111111", "positions_angstrom": [[6.169, 8.598, 8.752], [0.886, 10.164, 11.618], [9.48, 3.009, 10.177], [9.884, 9.892, 11.099], [5.797, 3.858, 12.196], [3.147, 6.063, 6.993], [3.81, 6.488, 11.266], [7.966, 6.501, 6.25], [5.361, 8.473, 10.177], [5.215, 9.046, 13.979], [1.986, 9.504, 16.248], [3.481, 0.656, 8.413], [5.731, 5.43, 12.739], [1.668, 5.991, 7.683], [5.837, 9.562, 12.5], [1.436, 3.488, 6.384], [2.874, 2.292, 14.871], [1.636, 2.514, 13.863], [7.749, 8.847, 8.944], [9.141, 0.968, 19.732], [5.101, 0.691, 10.476], [1.554, 7.546, 11.639], [9.06, 3.06, 6.73], [9.16, 4.525, 7.374], [2.323, 1.757, 8.601], [8.602, 3.282, 11.555], [4.323, 6.236, 12.795], [2.26, 6.391, 10.74], [2.502, 4.258, 5.371], [5.231, 5.897, 5.593], [8.702, 7.763, 9.71], [6.007, 2.854, 13.429], [0.892, 1.212, 9.122], [1.892, 6.64, 9.163], [4.886, 9.708, 11.144], [6.991, 1.67, 16.326], [6.396, 6.218, 6.737], [1.91, 9.042, 12.201], [6.425, 4.864, 7.674], [9.197, 1.808, 7.763], [6.609, 8.694, 14.709], [5.918, 7.503, 7.593], [6.14, 3.351, 7.097], [2.119, 2.193, 7.048], [5.834, 2.175, 8.167], [2.819, 2.836, 9.681], [3.899, 4.96, 6.02], [3.376, 9.503, 11.664], [10.445, 3.09, 5.789], [4.702, 3.563, 6.348], [0.831, 6.526, 14.516], [2.095, 2.514, 12.289], [9.218, 4.489, 12.396], [1.897, 4.842, 11.084], [1.738, 9.065, 13.811], [2.778, 3.466, 11.176], [4.344, 3.676, 11.5], [9.224, 0.526, 10.168], [7.493, 2.953, 6.215], [4.538, 7.617, 13.592], [7.942, 7.218, 11.019], [10.004, 8.563, 10.208], [5.861, 0.487, 16.418], [9.209, 6.753, 8.581], [0.376, 6.528, 6.763], [5.028, 0.92, 8.831], [8.997, 9.627, 12.488], [9.854, 1.72, 9.246], [5.696, 10.062, 8.331], [9.309, 6.097, 7.133], [1.32, 4.409, 7.744], [1.93, 5.348, 14.644], [7.398, 10.149, 21.811], [0.349, 8.777, 18.035], [2.144, 2.414, 23.577], [5.648, 3.785, 22.102], [8.512, 7.0, 14.187], [9.683, 6.857, 16.729], [3.9, 6.369, 23.204], [2.142, 8.759, 19.957], [2.148, 3.784, 22.104], [5.499, 9.986, 18.183], [9.147, 9.035, 22.104], [5.756, 1.021, 19.435], [5.65, 5.223, 23.628], [7.56, 2.315, 19.527], [0.272, 7.459, 19.57], [7.396, 7.623, 21.62], [0.4, 6.37, 23.204], [0.395, 7.622, 21.62], [9.147, 7.665, 23.577], [3.733, 0.773, 17.816], [2.078, 10.032, 18.257], [5.649, 10.474, 23.627], [2.306, 4.714, 18.092], [7.125, 6.313, 17.497], [9.156, 6.283, 19.372], [7.579, 3.904, 18.28], [2.145, 7.664, 23.579], [7.781, 1.487, 14.925], [2.147, 9.034, 22.106], [7.399, 6.37, 23.203], [3.892, 7.622, 21.621], [9.223, 3.434, 20.074], [0.398, 1.121, 23.202], [0.398, 10.148, 21.814], [0.383, 2.289, 19.474], [5.79, 6.209, 19.733], [2.14, 1.025, 19.752], [2.222, 3.535, 19.905], [0.394, 2.372, 21.618], [8.934, 4.361, 15.7], [6.02, 2.97, 16.442], [9.12, 5.01, 17.498], [7.399, 7.425, 19.395], [9.148, 10.473, 23.628], [3.891, 2.372, 21.618], [5.72, 4.768, 18.238], [0.399, 4.899, 21.814], [2.148, 10.472, 23.628], [2.28, 5.169, 16.186], [5.645, 2.415, 23.573], [1.903, 6.308, 19.283], [3.917, 7.348, 19.488], [2.15, 5.222, 23.629], [3.898, 1.121, 23.202], [9.145, 2.415, 23.573], [3.898, 4.898, 21.814], [5.645, 7.664, 23.576], [9.148, 3.786, 22.102], [5.593, 3.517, 19.906], [7.398, 1.121, 23.2], [3.897, 10.148, 21.814], [0.422, 0.851, 17.93], [7.39, 8.983, 17.88], [5.647, 9.036, 22.103], [3.87, 2.1, 19.514], [7.393, 2.374, 21.617], [4.034, 5.917, 18.046], [9.249, 10.172, 18.194], [9.149, 5.224, 23.628], [9.089, 8.825, 19.912], [7.399, 4.901, 21.812], [5.669, 8.738, 19.916], [0.478, 1.444, 14.144], [9.369, 0.455, 14.095], [7.684, 8.038, 12.764], [3.905, 8.75, 18.059], [3.884, 3.35, 17.855], [9.354, 9.491, 15.753], [8.482, 1.98, 12.591], [4.146, 10.007, 14.655], [7.038, 3.655, 11.155], [4.242, 1.926, 16.167], [3.222, 5.438, 13.681], [1.048, 4.046, 14.142], [9.607, 5.28, 14.115], [0.465, 8.225, 15.758], [7.323, 2.18, 13.597], [0.359, 3.924, 18.048], [2.675, 9.646, 14.893], [7.974, 1.336, 17.586], [7.936, 7.764, 16.011]]}, "structure_after_r2SCAN": {"cell_angstrom": [10.5, 10.5, 29.0], "elements": "Si O O Si Si O O O O Si O O O Si O Si O Si O O O O Si O Si Si Si Si O O Si O O O Si Si Si Si O O O O Si O O O Si O O O O O O O O Si O O O O O O O O O Si O Si O Si O Si O O O Hf O O Hf O Hf Hf Hf O O Hf Hf O Hf O O O Hf O Hf O O O O O Hf Hf O O Hf O Hf O O O O O O Hf Hf O O Hf O O O O O Hf O Hf O O O Hf O Hf O O O Hf Hf O O Hf O O O O O Sc Sc O O O O O O Sc O O Sc Sc Be O Be O Sc", "tags": "0111101011101010110111000111001100110100100001010011111111011110001000012122112121212112222112111121222122111121111221221211222222122112121121211111111111111111111", "positions_angstrom": [[6.169, 8.598, 8.752], [0.937, 10.212, 11.541], [9.619, 3.083, 10.075], [9.928, 9.918, 11.039], [5.981, 3.978, 12.072], [3.147, 6.063, 6.993], [3.903, 6.576, 11.183], [7.966, 6.501, 6.25], [5.399, 8.492, 10.188], [5.38, 9.108, 13.919], [2.301, 9.557, 16.111], [3.481, 0.656, 8.413], [5.902, 5.559, 12.596], [1.668, 5.991, 7.683], [5.974, 9.622, 12.439], [1.436, 3.488, 6.384], [3.111, 2.403, 14.834], [1.877, 2.588, 13.819], [7.749, 8.847, 8.944], [9.522, 1.038, 19.531], [5.16, 0.74, 10.467], [1.634, 7.608, 11.59], [9.06, 3.06, 6.73], [9.16, 4.525, 7.374], [2.323, 1.757, 8.601], [8.781, 3.438, 11.435], [4.479, 6.33, 12.682], [2.341, 6.43, 10.714], [2.502, 4.258, 5.371], [5.231, 5.897, 5.593], [8.727, 7.783, 9.686], [6.244, 2.993, 13.317], [0.892, 1.212, 9.122], [1.892, 6.64, 9.163], [4.971, 9.758, 11.126], [7.338, 1.762, 16.174], [6.396, 6.218, 6.737], [1.988, 9.111, 12.119], [6.425, 4.864, 7.674], [9.197, 1.808, 7.763], [6.754, 8.691, 14.646], [5.918, 7.503, 7.593], [6.14, 3.351, 7.097], [2.119, 2.193, 7.048], [5.834, 2.175, 8.167], [2.879, 2.856, 9.639], [3.899, 4.96, 6.02], [3.454, 9.579, 11.619], [10.445, 3.09, 5.789], [4.702, 3.563, 6.348], [1.068, 6.619, 14.296], [2.354, 2.544, 12.259], [9.427, 4.672, 12.209], [2.044, 4.875, 11.087], [1.864, 9.19, 13.729], [2.954, 3.514, 11.117], [4.534, 3.759, 11.364], [9.204, 0.554, 10.164], [7.493, 2.953, 6.215], [4.643, 7.709, 13.509], [7.996, 7.235, 11.0], [10.039, 8.6, 10.139], [6.229, 0.564, 16.23], [9.209, 6.753, 8.581], [0.376, 6.528, 6.763], [5.028, 0.92, 8.831], [9.086, 9.673, 12.445], [9.854, 1.72, 9.246], [5.696, 10.062, 8.331], [9.309, 6.097, 7.133], [1.32, 4.409, 7.744], [2.144, 5.44, 14.51], [7.799, 10.211, 21.6], [0.709, 8.829, 17.847], [2.545, 2.476, 23.366], [6.049, 3.847, 21.89], [8.74, 7.086, 14.073], [10.012, 6.932, 16.546], [4.301, 6.431, 22.993], [2.535, 8.819, 19.754], [2.549, 3.846, 21.893], [5.878, 10.049, 17.994], [9.548, 9.098, 21.893], [6.142, 1.096, 19.227], [6.051, 5.286, 23.417], [7.952, 2.383, 19.327], [0.65, 7.516, 19.372], [7.797, 7.686, 21.409], [0.801, 6.432, 22.993], [0.796, 7.684, 21.409], [9.548, 7.727, 23.366], [4.115, 0.817, 17.635], [2.451, 10.092, 18.08], [6.05, 10.536, 23.416], [2.678, 4.782, 17.908], [7.483, 6.39, 17.317], [9.534, 6.351, 19.169], [7.969, 3.99, 18.109], [2.546, 7.726, 23.368], [8.077, 1.6, 14.754], [2.548, 9.096, 21.894], [7.8, 6.432, 22.992], [4.293, 7.684, 21.41], [9.623, 3.505, 19.863], [0.799, 1.183, 22.991], [0.799, 10.21, 21.603], [0.768, 2.348, 19.266], [6.167, 6.275, 19.535], [2.527, 1.095, 19.561], [2.61, 3.606, 19.709], [0.795, 2.434, 21.407], [9.221, 4.434, 15.538], [6.371, 3.058, 16.324], [9.509, 5.069, 17.321], [7.773, 7.485, 19.214], [9.549, 10.536, 23.416], [4.292, 2.434, 21.407], [6.105, 4.821, 18.017], [0.8, 4.962, 21.604], [2.549, 10.535, 23.417], [2.496, 5.392, 16.057], [6.046, 2.477, 23.362], [2.291, 6.374, 19.098], [4.302, 7.402, 19.278], [2.552, 5.284, 23.418], [4.299, 1.183, 22.991], [9.546, 2.477, 23.362], [4.299, 4.961, 21.603], [6.046, 7.727, 23.365], [9.549, 3.848, 21.891], [5.961, 3.588, 19.688], [7.8, 1.184, 22.989], [4.298, 10.21, 21.603], [0.802, 0.907, 17.744], [7.763, 9.051, 17.707], [6.048, 9.098, 21.892], [4.252, 2.17, 19.306], [7.794, 2.436, 21.406], [4.414, 5.961, 17.847], [9.627, 10.232, 17.992], [9.55, 5.286, 23.416], [9.479, 8.889, 19.72], [7.8, 4.963, 21.601], [6.056, 8.81, 19.718], [0.738, 1.503, 14.096], [9.629, 0.524, 13.983], [7.788, 8.086, 12.714], [4.303, 8.795, 17.851], [4.212, 3.397, 17.63], [9.649, 9.589, 15.626], [8.719, 2.144, 12.459], [4.348, 10.144, 14.543], [7.217, 3.795, 11.031], [4.585, 1.978, 15.989], [3.453, 5.454, 13.575], [1.268, 4.116, 14.067], [9.844, 5.387, 13.951], [0.77, 8.302, 15.592], [7.571, 2.308, 13.459], [0.742, 3.969, 17.84], [2.876, 9.783, 14.742], [8.35, 1.414, 17.397], [8.225, 7.821, 15.891]]}, "run_times": ["melt and quench of 2 cells with the learned potential PET-MAD, 64 runs (163 atoms): 2,626 to 5,977 s each on 4 vCPUs (AMD EPYC, Intel Xeon).", "r²SCAN relaxation, 128 runs (163 atoms): 97 to 1,027 s each on 16 vCPUs (AMD EPYC, Intel Xeon).", "HSE06 single point, 4 runs (163 atoms): 608 to 987 s each on 16 vCPUs (AMD EPYC, Intel Xeon)."]}